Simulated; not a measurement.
{"formula": "Mg2Si2AsP3", "space_group": "C2", "property": "point defect", "of": {"defect": "Nb on Si's site"}, "method": {"name": "HSE06 supercell at one k-point, with the atoms held where r²SCAN left them after a search in PBEsol, and corrected for its size", "program": "VASP 6.6.1, with our DFT code for the band gap and the permittivities, and pydefect 0.10.1 for the correction", "known_error": "Twenty donors' levels were 0.13 eV from measured ones on average, but the eight deeper than 0.1 eV were 0.3 off and the worst 1.2."}, "notes": ["Charges from +1 to −3 were calculated, in a supercell of 48 atoms whose images lie 10.5 Å apart. There, at one mean-value k-point, away from Γ, VASP relaxed 16 defect structures with PBEsol, and then, with r²SCAN, the best at each charge that the defect held. A relaxation stops, often at its first step in the second functional, once it is predicted to gain under 4 meV more in the first or 8 meV in the second, and that gain is counted. One that runs out of steps may have up to 50 meV left. The size correction (after Kumagai and Oba) uses a static permittivity of 10.2 to 10.6 by axis.", "Where Nb has a partly filled d or f shell, its levels are less sure, since its structures and spins are r²SCAN's, and a hybrid too can misplace such a shell.", "Each charge's spin was chosen in PBEsol, at a k-point that splits degenerate levels, so a higher one may be the true one. Only the nearest neighbours are listed, so longer bonds may be left out.", "The remaining notes are on the crystal's structure and ground state.", "The gap in r²SCAN is typically 20 to 30% too narrow, by our tests."], "caution": "Some of these results are doubtful; see the notes after them.", "values": {"host_band_gap_eV": 1.93, "stable_charges": [1, 0, -1], "transition_levels": [{"charges": "+1/0", "above_valence_band_eV": 0.85, "below_conduction_band_eV": 1.08}, {"charges": "0/-1", "above_valence_band_eV": 1.85, "below_conduction_band_eV": 0.08}]}, "structure": {"cell": {"a": 11.771, "b": 5.752, "c": 5.788, "beta": 118.86}, "sites": [["Mg", "4c", 0.129, 0, 0.8723], ["Si", "4c", 0.127, 0.512, 0.3821], ["As", "2a", 0, 0.2937, 0], ["P", "2b", 0, 0.7171, 0.5], ["P", "4c", 0.2502, 0.2594, 0.7063]], "relaxed_in": "r²SCAN", "starting_structure": "a calculated one from the Open Quantum Materials Database"}, "ground_state": {"method": "r²SCAN", "program": "our DFT code", "energy_above_hull_meV_per_atom": 3, "magnetic_order": "none"}, "notes_on_the_results": {"notes": ["VASP then ran HSE06 on three of the defect's structures and on the perfect cell, with the atoms held. Those are the states that were stable in r²SCAN or might become so, and the hybrid hasn't tested any other charge. The valence-band top is the perfect cell's highest level, moved by r²SCAN's step from its k-point to the true top, and the gap of 1.9 eV is HSE06's by our DFT code.", "As the Fermi level rises through the gap, the defect's charge goes from +1 to 0, then −1. (+1/0) lies 0.85 eV above the valence-band top and 1.08 eV below the conduction-band bottom. (0/−1) lies 1.85 eV above the valence-band top and 0.08 eV below the conduction-band bottom.", "Counting from the valence-band top, the study from r²SCAN's energies, in the same gap, has (+1/0) at 0.96 eV; (0/−1) at 1.88 eV.", "At a charge of +1, it has 3 P at 2.39 Å and 1 As at 2.46 Å, where Si had 3 P at 2.26 Å and 1 As at 2.35 Å. At a charge of 0, with one unpaired electron and 83% of the atoms' spin on one Nb, it has 3 P at 2.41 Å and 1 As at 2.49 Å, where Si had 3 P at 2.26 Å and 1 As at 2.35 Å. At a charge of −1, with two unpaired electrons and 87% of the atoms' spin on one Nb, it has 3 P at 2.44 Å and 1 As at 2.52 Å, where Si had 3 P at 2.26 Å and 1 As at 2.35 Å.", "The level (0/−1) lies so near the conduction-band bottom that the charge −1 may not be stable."]}, "run_times": {"this_property": ["Our DFT code, r²SCAN single point (8 atoms, 60 k-points): 11 s on 4 vCPUs (AMD EPYC).", "Our DFT code, HSE06 single point with band energies (8 atoms, 60 k-points, bands at 4 k-points): 62 s on 16 vCPUs (AMD EPYC).", "Our DFT code, r²SCAN single point with band energies (8 atoms, 5×5×5 k-mesh, bands at 4 k-points): 10 s on 4 vCPUs (AMD EPYC).", "Our DFT code, r²SCAN DFPT Γ-point phonons, permittivity and Born charges with their ground state (8 atoms, 96 k-points, further k-points of its own for the field's response): 38 s on 16 vCPUs (AMD EPYC).", "pydefect, finite-size charge corrections, 20 runs: 2 to 3 s each on 4 vCPUs (AMD EPYC), summing to 52 s.", "Its runs, timed or not, include those on the perfect crystal, and the semilocal search for the defect's structures."]}}